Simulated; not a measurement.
{"fragment": "cyclo[CH2CH2CH2CH2CH2CH]", "formula": "C6H11", "face": "tetragonal MoSi₂(110)", "about": "Part of a network of reactions for the thermal atomic layer deposition of MoSi2 on itself. The slab was cut from the crystal at rev-vdW-DF2's lattice (a = 3.215, c = 7.867 Å), and is 6.8 Å thick, with its lowest 50% of atoms held and Mo and Si outermost. In rev-vdW-DF2 its surface energy is 8% above that of the lowest face that was tried, (112), at chemical potentials midway between those of the film's equilibria with its two neighbouring solids. In rev-vdW-DF2's tests of this slab with Cl, CO and an adatom, a finer k-mesh than the energies' moved an energy of adsorption by up to 0.005 eV (0.2%), a wider cell (where the site was the same) by 0.007 eV (0.3%), and more held layers by 0.04 eV (2.1%), where the percentages are of those energies' mean size. The film is taken to be this form of the crystal, though it may grow in another, or be amorphous.", "method": "Plane-wave PAW DFT. rev-vdW-DF2 made the structures and vibrations, from starts that learned potentials proposed, and r²SCAN+rVV10, optB88-vdW and RPBE are single points on those structures. optB88-vdW is close kin to rev-vdW-DF2, so their agreement shows little, and RPBE has no dispersion, so it binds large fragments too weakly. A star marks what is adsorbed. Each fragment is alone in its cell on a clean face, where a film that grows is crowded and rough. Energies are electronic, with no zero-point energy unless they say so. The slab is Mo28Si56, with its lowest 42 atoms held, in a cell of 1.25 nm² by 25 Å, with a dipole correction. Its k-mesh is 2×2 shifted for structures and 3×3 for energies, which are extrapolated from a Gaussian smearing of 0.2 eV. Each energy had a search for lower electronic states. rev-vdW-DF2's also tested for a magnet, and the other methods have spin only where it found one. Free molecules and solids were relaxed in rev-vdW-DF2 too, in cells and meshes of their own, and each method has one cutoff for them and the slab. Atoms count as bonded within 1.22 times the sum of their covalent radii plus 0.1 Å, and hollows of different stacking aren't told apart. Wavenumbers are with the slab held still, so by the reduced mass the stretch of a bond to one of its atoms is too low, by up to about half where that atom is much the lighter.", "search": "The learned potential PET-MAD relaxed 112 starts, which were made by docking it at random sites. It then tried 96 changes to the lowest. Another learned potential relaxed 144 more starts. DFT relaxed 5 of the proposed structures.", "known_errors": ["Against 9 binding energies of H, O and small molecules on Ru, Rh and Ir, derived from measurements, the mean absolute error was 0.33 eV (29% of the mean size) in rev-vdW-DF2, 0.49 (43%) in r²SCAN+rVV10, 0.33 (29%) in optB88-vdW and 0.29 (25%) in RPBE. In rev-vdW-DF2, all of them were too strong. RPBE's error is mostly that of NH₃ and two alkanes, which it binds too weakly or not at all. In rev-vdW-DF2, 7 differences between them of over 0.2 eV (0.61 on average) were 25% off, and 100% had the right sign. So rev-vdW-DF2 missed our pass mark (0.2 eV and 25%, with differences under 50% off and 85% right in sign). Trends between faces are barely tested. No measured case had a halogen, a precursor or a large ligand, or was on Mo or a compound.", "A random 75 early fragments were searched again, about three times as hard and from another seed. In rev-vdW-DF2 that found a state over 0.1 eV lower (3% of a mean formation energy) in 6 of them, by at most 0.8 eV. The larger ones among them had had about 50 to 65 starts on PET-MAD, where later ones have 112."], "formation_energy_eV": {"reaction": "6 CH4(g) → cyclo[CH2CH2CH2CH2CH2CH]* + 6.5 H2(g)", "rev-vdW-DF2": 3.78, "r²SCAN+rVV10": 4.39, "optB88-vdW": 3.68, "RPBE": 5.82, "range": "2.14 eV, 48% of their mean size (0.71 eV without RPBE)", "signs": "agree"}, "in_rev-vdW-DF2": {"bonded": "C to 1 Si; H to 1 Mo", "bonds_to_the_slab_Å": {"C1–Si(s)": [1.97], "H13–Mo(s)": [2.13]}, "own_bonds_Å": {"C1–C3": 1.54, "C3–C6": 1.53, "C6–C9": 1.53, "C9–C12": 1.53, "C1–C15": 1.53, "C12–C15": 1.52}, "bader_charge_e": -0.6, "bader_charges_e": {"C1": -0.55, "C3": 0.04, "C6": 0.04, "C9": 0.05, "C12": 0.05, "C15": 0.04}, "work_function_eV": {"clean": 4.45, "with_it": 3.95}, "d_band_centre_of_the_bonded_atoms_when_clean_eV": -0.11, "largest_move_of_a_slab_atom_Å": 0.57, "poses_and_their_eV_above_it_on_the_structures_mesh": [["C to 1 Si; H to 1 Mo", 0.0], ["C to 1 Si; H to 1 Mo", 0.05], ["C to 1 Si", 0.09], ["C to 1 Si; H to 1 Mo", 0.13], ["C to 1 Mo", 0.28]], "structure_Å": "C1 0.00 0.00 2.52; H2 0.83 -0.72 2.68; C3 -1.24 -0.53 3.28; H4 -0.92 -0.85 4.29; H5 -1.62 -1.45 2.78; C6 -2.37 0.48 3.41; H7 -3.15 0.08 4.08; H8 -2.86 0.62 2.43; C9 -1.90 1.85 3.91; H10 -2.74 2.57 3.88; H11 -1.58 1.78 4.96; C12 -0.72 2.36 3.09; H13 -1.09 2.55 2.04; H14 -0.38 3.36 3.44; C15 0.43 1.36 3.09; H16 1.30 1.76 2.54; H17 0.76 1.23 4.14; Si(s) -0.22 0.00 0.57; Mo(s) -1.04 2.49 -0.09"}, "run_times": ["a search for a fragment's poses with the learned potential PET-MAD (101 atoms): 581 s on 16 vCPUs (AMD EPYC).", "relaxations with a learned potential, and not DFT (101 atoms): 18 s on one shared H100.", "rev-vdW-DF2 relaxation of a slab, 6 runs (84 to 101 atoms): 23 to 317 s each on 16 vCPUs (AMD EPYC, Intel Xeon).", "rev-vdW-DF2 single point on a slab, with a search for lower electronic states, 3 runs (84 to 101 atoms): 23 to 313 s each on 16 vCPUs (AMD EPYC).", "r²SCAN+rVV10 single point on a slab, with a search for lower electronic states, 2 runs (84 to 101 atoms): 89 to 283 s each on 16 vCPUs (AMD EPYC, Intel Xeon).", "optB88-vdW single point on a slab, with a search for lower electronic states, 2 runs (84 to 101 atoms): 34 to 62 s each on 16 vCPUs (AMD EPYC).", "RPBE single point on a slab, with a search for lower electronic states, 2 runs (84 to 101 atoms): 37 to 76 s each on 16 vCPUs (AMD EPYC, Intel Xeon).", "rev-vdW-DF2 force constants of an adsorbate by finite differences in the DFT code, 3 runs (101 atoms): 411 to 1,356 s each on 16 vCPUs (AMD EPYC, Intel Xeon)."]}